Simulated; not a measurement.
{"formula": "V12O29", "space_group": "P-1", "property": "magnetic ground state among collinear orders", "method": {"name": "r²SCAN+U (U = 1 eV on V)", "program": "dft", "known_error": "On oxides and halides with a U in our tests, it told rightly whether a magnet has a net moment or is an antiferromagnet in 158 of 184, missed measured ordered moments by 0.3 μB on average, and gave an order to 10 of 11 that really have none. Its competing phases and elements may have used one too. Put on one zero, their energies agreed within 0.13 meV per atom in nine of ten, but about one magnetic run in fifty ended in another state."}, "notes": ["The moments are spins alone, and a site's is that within a sphere whose radius is about 0.4 of its atom's shortest bond.", "A label such as V5 counts that element's sites, in the structure's order.", "A U can give moments to a compound with one d electron that really has none, as it does the metal SrVO₃, and VO₂, whose ions really pair.", "With a U, an order of the d orbitals can distort a crystal far more than it really does."], "caution": "Some of these results are doubtful; see the notes after them.", "structure": {"cell": {"a": 7.184, "b": 10.15, "c": 14.14, "alpha": 78.09, "beta": 82.69, "gamma": 89.99}, "sites": [["V", "2i", 0.0411, 0.3584, 0.3311], ["V", "2i", 0.054, 0.0367, 0.2848], ["V", "2i", 0.0995, 0.2914, 0.1076], ["V", "2i", 0.1603, 0.472, 0.8574], ["V", "2i", 0.1747, 0.1534, 0.7996], ["V", "2i", 0.2187, 0.4063, 0.6262], ["V", "2i", 0.2803, 0.588, 0.3798], ["V", "2i", 0.3252, 0.8474, 0.2008], ["V", "2i", 0.3386, 0.533, 0.1435], ["V", "2i", 0.4026, 0.7123, 0.8906], ["V", "2i", 0.4457, 0.9632, 0.7157], ["V", "2i", 0.4571, 0.6428, 0.6682], ["O", "2i", 0.0075, 0.2722, 0.4368], ["O", "2i", 0.0259, 0.0007, 0.3979], ["O", "2i", 0.0345, 0.5454, 0.3579], ["O", "2i", 0.062, 0.2259, 0.2558], ["O", "2i", 0.0667, 0.8667, 0.2376], ["O", "2i", 0.0907, 0.4897, 0.1685], ["O", "2i", 0.1011, 0.1395, 0.0985], ["O", "2i", 0.132, 0.3782, 0.969], ["O", "2i", 0.1454, 0.1104, 0.9127], ["O", "2i", 0.1466, 0.6542, 0.8851], ["O", "2i", 0.1824, 0.3351, 0.7762], ["O", "2i", 0.1866, 0.9814, 0.7495], ["O", "2i", 0.2002, 0.5928, 0.6995], ["O", "2i", 0.2218, 0.2557, 0.6134], ["O", "2i", 0.2495, 0.5025, 0.5016], ["O", "2i", 0.2794, 0.7427, 0.3834], ["O", "2i", 0.2978, 0.4039, 0.309], ["O", "2i", 0.312, 0.019, 0.2502], ["O", "2i", 0.3225, 0.6626, 0.2199], ["O", "2i", 0.3402, 0.3453, 0.1135], ["O", "2i", 0.3525, 0.8917, 0.0879], ["O", "2i", 0.3659, 0.6225, 0.0325], ["O", "2i", 0.4001, 0.8656, 0.8983], ["O", "2i", 0.4244, 0.5159, 0.8342], ["O", "2i", 0.4347, 0.1327, 0.763], ["O", "2i", 0.4401, 0.7752, 0.7421], ["O", "2i", 0.4634, 0.4551, 0.6419], ["O", "2i", 0.4743, 0.0009, 0.6026], ["O", "2i", 0.4765, 0.7275, 0.5621]], "relaxed_in": "r²SCAN+U (U = 1 eV on V)", "starting_structure": "a calculated one from the Materials Project"}, "values": {"magnetic_order": "ferromagnetic", "kind_of_order_is_decided_in_this_method": true, "net_moment_μB_per_formula_unit": 2.0, "magnetisation_T": 0.047, "site_moments_μB": {"V5": 0.05, "V4": 0.66, "V9": 0.13, "V3": 0.15, "V10": 0.59, "O10": -0.04, "O20": -0.04, "O8": -0.08, "O22": -0.03, "O7": -0.03, "O23": -0.11}, "list_of_orders": [{"order": "parallel spins", "energy_meV_per_magnetic_atom": 0}, {"order": "spins opposed in none of the V–V pairs at 3.14 Å, none at 3.59 Å, none at 3.62 Å and all at 9.89 Å", "energy_meV_per_magnetic_atom": 0.5}, {"order": "spins opposed in all of the V–V pairs at 3.14 Å, none at 3.59 Å, none at 3.62 Å and all at 9.89 Å", "energy_meV_per_magnetic_atom": 5.3}, {"order": "spins opposed in none of the V–V pairs at 3.14 Å, none at 3.59 Å, all at 3.62 Å and all at 9.89 Å", "energy_meV_per_magnetic_atom": 11.9}]}, "ground_state": {"method": "r²SCAN+U", "program": "dft", "energy_above_hull_meV_per_atom": 27}, "notes_on_the_results": {"notes": ["By their coarse meshes of k-points, the list's energies can be several meV off.", "The crystal's relaxation began in space group C2/m with 41 atoms in the primitive cell, and didn't keep that symmetry.", "This is the lowest state found from 18 collinear starts. The list's distances and energies, per magnetic atom, are from rougher runs with fewer k-points, on the structure relaxed from parallel spins. With the full k-points, and relaxed only where that promised a gain, the best other state lies 46 meV per magnetic atom higher. The list leaves out further states, from +13.9 up. The atoms that count as magnetic here are 1/6 of the V.", "The electrons with a U may settle in several states, and this is the lowest that a search found in this cell. The orbitals with a U have less symmetry than the starting structure, and the atoms were free to follow."]}}